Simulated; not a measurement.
{"formula": "BaMg2CoGa", "space_group": "P4/mmm", "property": "optical response and colour of a metal", "method": {"name": "r²SCAN", "program": "dft", "known_error": "In our tests on 21 metals, its reflectance near 633 nm missed the measured one by 4 percentage points in the median, but by 19 to 28 in copper, TiN and AuAl₂, and in an earlier test by 38 in VN."}, "notes": ["The spectrum is that of independent particles, without local fields or spin–orbit coupling. The free electrons' damping isn't calculated, but taken as 0.1 eV. The transitions between bands are smeared by 0.1 eV, and their lifetimes, which would smooth peaks and dips, are left out.", "A reflectance is a flat surface's at normal incidence, and the colour is that of its mirror reflection in daylight. They and ε are means over polarisations. The film is free-standing and has that mean ε, and the sunlight is AM1.5G. The sphere is far smaller than the wavelength, and a value for a range is a mean over photon energy.", "These are the figures of the magnetic order that is given, and can change much with that order. The plasma energy and colour can be far off if the moments are false.", "The lowest plasmon is taken as the first energy at which ε₁ rises through zero with an ε₂ under 2, or under 5 if that zero is sharp. The strongest peak of energy loss can lie far higher. Over 8 eV ε₁ often grazes zero, so the plasmon can be many eV wide, and another zero could have counted. Its energy hasn't been tested against measurement.", "The remaining notes are on the crystal's structure and ground state.", "r²SCAN puts the magnetic metals Cr, Fe and Co too low in energy beside many of their compounds, so one that has been made can seem unstable, most of all where that element is among its competing phases."], "caution": "The crystal's structure or ground state is in some doubt; see the notes after the results.", "values": {"unscreened_plasma_energy_of_free_electrons_eV": 2.09, "least_unscreened_plasma_energy_over_polarisations_eV": 1.93, "polarisation_of_plasmon_and_onset": "along c", "lowest_plasmon_eV": 10.95, "interband_onset_eV": null, "reflectance_percent": {"450 nm": 50, "550 nm": 45, "633 nm": 47, "650 nm": 47}, "permittivity_at_633_nm": {"ε1": 6.5, "ε2": 18}, "interband_ε2": {"0.5 eV": 22, "0.75 eV": 21, "1 eV": 13, "1.25 eV": 15, "1.5 eV": 15, "2 eV": 17, "3 eV": 13, "5 eV": 5.7}, "colour_CIELAB": {"L*": 74, "a*": 1, "b*": -4, "C*": 5}, "sunlight_absorbed_by_an_opaque_piece_percent": 54, "daylight_through_a_10_nm_film_percent": 27, "width_of_hyperbolic_range_eV": 0.0, "absorption_of_a_small_sphere_in_water_um2_per_um3": {"400 to 700 nm": 14, "700 to 1350 nm": 5.4}, "mean_interband_ε2_from_800_to_2500_nm": 16}, "structure": {"cell": {"a": 5.005, "c": 4.737}, "sites": [["Ba", "1a", 0, 0, 0], ["Mg", "2e", 0, 0.5, 0.5], ["Co", "1d", 0.5, 0.5, 0.5], ["Ga", "1c", 0.5, 0.5, 0]], "relaxed_in": "r²SCAN", "starting_structure": "a calculated one from the Alexandria database"}, "ground_state": {"method": "r²SCAN", "program": "dft", "energy_above_hull_meV_per_atom": 140, "magnetic_order": "antiferromagnetic"}, "notes_on_the_results": {"notes": ["The free electrons' plasma energy is 2.09 eV (1.9 across c and 2.4 along c). The plasmon is given for light polarised along c, where the crystal conducts best. That polarisation's ε₁ first rises through zero at 0.81 eV, but with an ε₂ of 16 that is too damped to count as a plasmon. The lowest zero that is sharp, or has little loss, is the plasmon at 10.95 eV.", "Up to 8 eV, the mean ε₂ of the transitions between bands has a local peak of 20 at 2.5 eV. For light polarised along c, the ε₂ of the transitions between bands is already over 1 at 0.3 eV, the lowest energy that is looked at, so no onset is given. A clear window, in which it stays under 1 just above the plasmon, is looked for only where the plasmon lies under 5 eV.", "The absorption of a small sphere of it in water has no strong, clear peak between 0.5 and 5 eV, but rises to 90 μm² per μm³ by 5 eV. The sphere's plasmon needs ε₁ near −3.5 and a small ε₂.", "From 0.51 eV to 0.81 eV, ε₁ is negative for one polarisation and positive for another, and that is the widest of several such stretches. But to count as hyperbolic it has to be larger in size than ε₂ in both, and no such range is 0.05 eV wide. Within that stretch it comes nearest at 0.72 eV, where ε is 12 + 21i across c and −4.1 + 23i along c.", "The remaining notes are on the crystal's structure and ground state.", "Only some starts reach its moments, and DFT often gives such a metal moments that the real one lacks, so this one's may not be real."]}, "run_times": {"this_property": ["r²SCAN single point with independent-particle optics (10 atoms, 7×7×7 k-mesh, 148 bands, k·p interpolation between the k-points, spin-polarised): 4.0 min on 4 vCPUs (AMD EPYC)."]}}